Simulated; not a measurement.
{"formula": "VNi7", "space_group": "Fm-3m", "property": "plasma frequency and Fermi velocity", "method": {"name": "r²SCAN", "program": "The DFT code and BoltzTraP2 26.3.1", "known_error": "In our tests on 28 metals, its plasma frequencies missed the measured ones by 13% in the median and were mostly too high, most of all in the magnets Fe and FeSn, at 1.7 and 2.6 times the measured."}, "notes": ["BoltzTraP2 interpolated the bands from 84 irreducible k-points. The sums over the Fermi surface are at 300 K, without spin–orbit coupling. The plasma frequency is Drude's, unscreened. All electrons are taken to have one mean free path λ, which isn't calculated. Correlations that make electrons heavier are left out.", "These are the figures of the magnetic order that is given, and can change much with that order.", "The remaining notes are on the crystal's structure and ground state.", "r²SCAN can give a metal moments that are too large, or that the real one lacks, and can choose the wrong order."], "values": {"plasma_frequency_eV": 3.44, "rms_fermi_velocity_1e5_m_per_s": 2.38, "resistivity_times_mean_free_path_1e-16_ohm_m2": 11.7, "spin_polarisation_of_current_percent": -8}, "structure": {"cell": {"a": 7}, "sites": [["V", "4a", 0, 0, 0], ["Ni", "4b", 0.5, 0.5, 0.5], ["Ni", "24d", 0, 0.25, 0.25]], "relaxed_in": "r²SCAN", "starting_structure": "a calculated one from the Alexandria database"}, "ground_state": {"method": "r²SCAN", "program": "dft", "energy_above_hull_meV_per_atom": 65, "magnetic_order": "ferrimagnetic"}, "notes_on_the_results": {"notes": ["The mean plasma frequency is 2.34 eV for the majority spin and 2.52 eV for the minority spin, which add in squares. In these sums the two spins have 0.08 and 0.78 states per eV and atom, with root-mean-square velocities of 5.34 and 1.83 × 10⁵ m/s. With one relaxation time, the current's spin polarisation is 8%, in favour of the minority spin."]}, "run_times": {"this_property": ["r²SCAN single point with band energies, 2 runs (8 atoms, 1,024 k-points, spin-polarised): 15 s (bands at 45 k-points) and 19 s (bands at 84 k-points) on 4 vCPUs (AMD EPYC).", "r²SCAN single point with band energies (8 atoms, 1,024 k-points, bands at 320 k-points, spin-polarised): 13 s on 16 vCPUs (AMD EPYC).", "BoltzTraP2, band interpolation and Boltzmann transport, 2 runs (8 atoms, 19 bands): 9 s (45 irreducible k-points) and 10 s (84 irreducible k-points) on 4 vCPUs (Intel Xeon).", "Together these used 7.0 vCPU-minutes."]}}